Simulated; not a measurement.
{"formula": "MnAl2Se2S2", "space_group": "C2", "property": "magnetic ordering temperature, exchange couplings and magnons", "method": {"name": "r²SCAN fit to collinear orders' energies, with a classical Monte Carlo", "program": "The DFT code and UppASD 6.0.2", "known_error": "On insulators in our tests, it came within a quarter of the measured ordering temperature for 8 of 17, and was mostly too high."}, "notes": ["These values belong to the calculated collinear order, which may well not be the real one, and another order would have others.", "The couplings are from the energies of collinear orders, with the relaxed crystal held. 18 runs were made, in cells of up to 28 atoms. The k-meshes have 16 to 36 points.", "The Curie–Weiss temperature is much rougher than an ordering temperature, and can have the wrong sign where couplings compete.", "With the same couplings, quantum spins S would have mean-field and Curie–Weiss temperatures (S + 1)/S times as large as these classical ones.", "For Cr, Mn, Fe and Ni, r²SCAN's couplings are about 1.2 to 2.2 times too strong (judging by Alaei et al., arXiv:2504.15764). Classical spins order too low, which partly hides that in the temperature.", "The remaining notes are on the crystal's structure and ground state.", "r²SCAN can choose the wrong magnetic order, or give one to a crystal that really has none."], "caution": "Some of these results are doubtful; see the notes after them.", "structure": {"cell": {"a": 7.838, "b": 10.487, "c": 5.538, "beta": 133.85}, "sites": [["Mn", "2a", 0, 0, 0], ["Al", "2a", 0, 0.5057, 0], ["Al", "2b", 0, 0.2635, 0.5], ["Se", "4c", 0.2343, 0.6416, 0.4818], ["S", "4c", 0.2249, 0.3796, 0.9786]], "relaxed_in": "r²SCAN", "starting_structure": "a calculated one from the Open Quantum Materials Database"}, "values": {"neel_temperature_K": null}, "ground_state": {"method": "r²SCAN", "program": "dft", "energy_above_hull_meV_per_atom": 5, "magnetic_order": "antiferromagnetic"}, "notes_on_the_results": {"notes": ["The fit is too poor for any of the figures below to be given as a value. Such a misfit comes from couplings of more than two spins, from orbitals that are filled differently in different orders, or from longer couplings than could be fitted.", "They are fitted to E = −Σ J e·e over pairs of unit vectors, so a positive J favours parallel spins. There are 6 couplings, out to 8.0 Å, which take in those of longer bonds. Of the couplings, 1 is too small to tell from none, and taken as none. The fit misses the energies by 0.29 meV per spin, where those energies span 4.8 meV per spin. The spins are Mn 5.0 μB, by the orders' net moments.", "The chief couplings in meV, each with the first atom's number of such neighbours and how their spins lie: Mn–Mn −0.37 (2 at 5.54 Å, parallel), −0.38 (2 at 5.65 Å, opposed), −0.43 (4 at 6.59 Å, half opposed), −0.59 (2 at 7.84 Å, opposed), −0.89 (2 at 7.99 Å, opposed).", "All of one atom's couplings add up to: Mn +2.98 meV. In such a sum each counts as positive where it favours this order. In the model, parallel spins lie 4.6 meV per spin above this order, with the structure held.", "Cooled in UppASD, the model ends in a spiral or canted state, 0.11 meV per spin below this order. That gain is 6.8% of the cooled state's energy. In that state the Mn–Mn pairs at 6.59 Å that are parallel in this order have a mean cosine of −0.34, and the Mn–Mn pairs at 6.59 Å that are opposed in this order have a mean cosine of −0.17. The gain is under twice what the fit misses its own energies by, so it doesn't show which state is really lower.", "In a classical Monte Carlo (UppASD) the cooled state orders at 6.9 K, against 12 K in mean field. That state isn't the collinear order that was calculated. The Curie–Weiss temperature is −24 K.", "The remaining notes are on the crystal's structure and ground state.", "Without a U, the gap in r²SCAN of a compound with moments on an open d shell can be several times too narrow."]}, "run_times": {"this_property": ["r²SCAN single point, 10 runs (14 atoms, spin-polarised): from 19 s (30 k-points) to 33 s (32 k-points) on 4 vCPUs (AMD EPYC), summing to 4.0 min.", "r²SCAN single point, 8 runs (28 atoms, 16 k-points, spin-polarised): 9 to 20 s each on 16 vCPUs, summing to 1.7 min.", "UppASD, classical Heisenberg Monte Carlo temperature scan with the model's ground state (2 spins and 12 couplings per cell, supercells of some thousands of spins): 29 s on 16 vCPUs (Intel Xeon).", "Together these used 51 vCPU-minutes."]}}